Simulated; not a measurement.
{"formula": "GeSb2Te4", "space_group": "R3m", "property": "shifts of the vibrations at Γ with pressure", "method": {"name": "harmonic modes at Γ, from force constants by displacements in r²SCAN+rVV10, in cells with 1% less and more volume, with the shape and atoms relaxed", "program": "The DFT code, with our own scripts for the modes and their slopes", "known_error": "In our tests on 14 insulators without moments, half of 62 measured slopes, all under 10 cm⁻¹ per GPa, were met within 0.4, and nine in ten within 1.1."}, "notes": ["A Grüneisen parameter is −d ln ν/d ln V, and a slope is that times the frequency over the bulk modulus, both at zero pressure and 0 K.", "Under 50 cm⁻¹ neither a Grüneisen parameter nor a slope counts as a value, since a small error in the forces can change them much.", "In our tests, two codes' Grüneisen parameters differed by up to 0.15 for lines above 170 cm⁻¹, and mostly by up to 0.4 for those from 90 to 150, and none under 90 was compared. For a line near 90 cm⁻¹ that pressure softens fast, they were −5.9 and −4.4.", "Polar modes are taken at their transverse frequencies.", "The values leave out spin–orbit coupling.", "The remaining notes are on the crystal's structure and ground state.", "Without spin–orbit coupling, a narrow gap in r²SCAN+rVV10 of a compound of Sb, Te, Hg or Tl can be too wide as well as too narrow.", "With spin–orbit coupling a gap in r²SCAN+rVV10 is usually too narrow, so it needn't be nearer the real one than the gap without."], "caution": "The crystal's structure or ground state is in some doubt; see the notes after the results.", "structure": {"cell": {"a": 4.243, "c": 41.948}, "sites": [["Ge", "3a", 0, 0, 0], ["Sb", "3a", 0, 0, 0.1452], ["Sb", "3a", 0, 0, 0.5739], ["Te", "3a", 0, 0, 0.2821], ["Te", "3a", 0, 0, 0.4379], ["Te", "3a", 0, 0, 0.7], ["Te", "3a", 0, 0, 0.8603]], "relaxed_in": "r²SCAN+rVV10", "starting_structure": "a calculated one from the Materials Project"}, "values": {"highest_mode_slope_cm-1_per_GPa": 1.4, "highest_mode_gruneisen_parameter": 0.24, "least_gruneisen_parameter_of_modes_from_50_cm-1": 0.1, "modes": [{"frequency_cm-1": 34, "symmetry": "E", "allowed_in": "Raman and infrared", "gruneisen_parameter": null, "slope_cm-1_per_GPa": null, "kinetic_energy_and_motion": "Te 50%, Ge 25%, Sb 25%"}, {"frequency_cm-1": 48, "symmetry": "E", "allowed_in": "Raman and infrared", "gruneisen_parameter": null, "slope_cm-1_per_GPa": null, "kinetic_energy_and_motion": "Sb 54%, Te 44%"}, {"frequency_cm-1": 50, "symmetry": "A1", "allowed_in": "Raman and infrared", "gruneisen_parameter": null, "slope_cm-1_per_GPa": null, "kinetic_energy_and_motion": "Te 64%, Ge 23%"}, {"frequency_cm-1": 68, "symmetry": "A1", "allowed_in": "Raman and infrared", "gruneisen_parameter": 1.3, "slope_cm-1_per_GPa": 2.9, "kinetic_energy_and_motion": "Te 66%, Sb 34%"}, {"frequency_cm-1": 83, "symmetry": "E", "allowed_in": "Raman and infrared", "gruneisen_parameter": 1.9, "slope_cm-1_per_GPa": 5.1, "kinetic_energy_and_motion": "Te 50%, Sb 43%; stretches Sb–Te"}, {"frequency_cm-1": 100, "symmetry": "E", "allowed_in": "Raman and infrared", "gruneisen_parameter": 0.5, "slope_cm-1_per_GPa": 1.5, "kinetic_energy_and_motion": "Te 94%"}, {"frequency_cm-1": 112, "symmetry": "E", "allowed_in": "Raman and infrared", "gruneisen_parameter": 0.7, "slope_cm-1_per_GPa": 2.6, "kinetic_energy_and_motion": "Te 58%, Sb 42%; stretches Sb–Te"}, {"frequency_cm-1": 114, "symmetry": "A1", "allowed_in": "Raman and infrared", "gruneisen_parameter": 0.6, "slope_cm-1_per_GPa": 2.3, "kinetic_energy_and_motion": "Te 98%; stretches Sb–Te"}, {"frequency_cm-1": 141, "symmetry": "E", "allowed_in": "Raman and infrared", "gruneisen_parameter": 0.5, "slope_cm-1_per_GPa": 2.3, "kinetic_energy_and_motion": "Ge 55%, Te 42%; stretches Ge–Te"}, {"frequency_cm-1": 157, "symmetry": "A1", "allowed_in": "Raman and infrared", "gruneisen_parameter": 0.1, "slope_cm-1_per_GPa": 0.4, "kinetic_energy_and_motion": "Sb 54%, Te 40%; stretches Sb–Te"}, {"frequency_cm-1": 174, "symmetry": "A1", "allowed_in": "Raman and infrared", "gruneisen_parameter": 0.35, "slope_cm-1_per_GPa": 2.0, "kinetic_energy_and_motion": "Sb 61%, Te 38%; stretches Sb–Te"}, {"frequency_cm-1": 183, "symmetry": "A1", "allowed_in": "Raman and infrared", "gruneisen_parameter": 0.24, "slope_cm-1_per_GPa": 1.4, "kinetic_energy_and_motion": "Ge 60%, Te 33%; stretches Ge–Te"}], "bulk_modulus_GPa": 31, "percent_change_of_axes_for_1_percent_of_volume": {"a": 0.17, "c": 0.67}}, "ground_state": {"method": "r²SCAN+rVV10", "program": "dft", "energy_above_hull_meV_per_atom": 15, "magnetic_order": "none"}, "notes_on_the_results": {"notes": ["A separate calculation of its harmonic spectrum, by frozen waves, found no imaginary mode at its own wavevectors.", "The remaining notes are on the crystal's structure and ground state.", "Another structure of this formula, one from Alexandria in space group R-3m, lies 7 meV per atom below the crystal."]}, "run_times": {"this_property": ["r²SCAN+rVV10 relaxation in a fixed cell, 7 runs (7 atoms, 196 k-points): from 6 s (1 step) to 12 s (5 steps) on 16 vCPUs (AMD EPYC), summing to 59 s.", "r²SCAN+rVV10 finite-difference Γ-point phonons with their ground state, 4 runs (7 atoms): from 52 s (196 k-points) to 3.4 min (784 k-points) on 16 vCPUs (AMD EPYC), summing to 10 min.", "Together these used 3.0 vCPU-hours."]}}